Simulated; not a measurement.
{"material": "amorphous SiO₂/largely crystalline HfO₂ with an oxide layer of 75% Pb and 25% Ce", "family": "dipole layers between amorphous silica and largely crystalline hafnia", "design": {"dopant": "Pb", "codopant": "Ce", "share": 25}, "added_cations_1e14_per_cm2": {"Ce": 1.81, "Pb": 5.44}, "method": "Learned potentials made this structure. NEP89 quenched the two films, and PET-MAD relaxed them, and then, with every mass set to 25 u, melted the middle of the stack at 5000 K, held it at 3200 K for 4.5 ps, cooled it to 1400 K in 9 ps and then to 100 K, and relaxed it. r²SCAN at 500 eV (PAW, Γ point, dipole correction) then relaxed it for up to 12 steps, towards 0.12 eV/Å. Atoms tagged 0 stayed where the potentials put them, and those tagged 2 moved as one body. The undoped stacks' and crystalline oxides' values were calculated beforehand in the DFT code, with the same PAW files. A threshold shift is the vacuum step of a blank, which is the same stack with a layer of HfO₂, less this stack's.", "check_against_measurements": "This method missed its check: for six elements, differences between mean shifts were 0.32 V off, where 0.25 was allowed and predicting no change gives 0.44. That supports a large change's direction, and not its size. The other quantities are unchecked. No measured shift was compared for Ce. No measured shift was compared for Pb.", "limits": "There is no silicon channel, gate metal or fixed charge, and the layer was put at the interface by hand. The potentials have no explicit long-range electrostatics. PET-MAD's energies favour large dipoles more than r²SCAN's do, so it probably exaggerates differences between layers. The slab's free faces can set its gap. The melt's height is fixed by an assumed volume for each oxide, which the added thickness mostly repeats.", "note": "This is one small glass. Its step scatters from glass to glass by 0.6 to 1.2 V, depending on the layer, so only the mean of many is a prediction. A state's shares are as the DFT code divides it among the atoms, and another division would give other shares.", "zero_of_the_shifts": "The blank only adds HfO₂ to HfO₂, which should shift nothing, yet its vacuum step lies 0.26 ± 0.05 V from that of the stack with no layer, for an unknown cause. So the zero of these shifts is unsure by about that much, and those from the blank were mostly more negative than the measured ones.", "threshold_shift_of_all_cells_V": {"mean": -0.707, "standard_error": 0.065, "cells": 122, "mean_from_the_stack_with_no_layer": -0.448}, "r2SCAN": {"vacuum_step_hafnia_less_silica_eV": -0.325, "slab_gap_eV": 1.385, "highest_filled_state_shares": {"O": 0.74, "Si": 0.0, "Hf": 0.04, "Ce": 0.02, "Pb": 0.19}, "lowest_empty_state_shares": {"O": 0.04, "Si": 0.0, "Hf": 0.01, "Ce": 0.95, "Pb": 0.0}, "threshold_shift_V": -1.53, "largest_force_left_eV_per_angstrom": 0.106, "dopants": {"Ce": {"effective_coordination_number": 4.63, "oxygen_bond_angstrom": 2.196, "share_of_its_oxygens_on_Si": 0.4, "share_of_its_oxygens_on_Hf": 0.5}, "Pb": {"effective_coordination_number": 4.06, "oxygen_bond_angstrom": 2.399, "share_of_its_oxygens_on_Si": 0.55, "share_of_its_oxygens_on_Hf": 0.68}}, "Si_O_Si_bridges": 40, "oxygens_on_one_Si": 16, "O_O_bonds": 0}, "structure_from_the_learned_potentials": {"cell_angstrom": [10.5, 10.5, 30.0], "elements": "O O O O O O O O O O Si O O Si O Si O Si Si Si O O Si O Si Si O O O O O O O O O Si Si Si Si O O O O Si Si Si Si O O O O O O Si O Si Si Si O Si Si O O O Si O O O O O O O Hf O O Hf O O O Hf Hf O Hf O Hf Hf Hf Hf O Hf O O Hf O O O Hf Hf Hf O O O O O O O O O O O O Hf Hf O Hf Hf O O O Hf O O Hf O O O O O Hf O O O O O O Hf O O Hf O O O O Hf Ce O O Pb O O O Pb Pb O Pb Pb O O Pb O O Ce", "tags": "000000101001100110010111001110000001011111110011010100101011101010111111111211222211112211212122112222211112221211221211111121212122122122112222111111111111111111", "positions_angstrom": [[5.554, 1.892, 6.398], [6.562, 4.452, 5.89], [10.26, 9.547, 7.835], [0.335, 1.472, 8.954], [4.855, 10.169, 7.762], [3.696, 0.195, 5.422], [9.05, 4.713, 15.277], [0.95, 10.071, 5.509], [0.099, 8.194, 12.057], [6.982, 8.707, 7.863], [5.445, 3.518, 6.692], [7.093, 8.907, 17.977], [2.662, 8.874, 11.67], [2.313, 3.588, 6.326], [0.058, 5.784, 8.101], [4.309, 6.335, 9.602], [2.496, 5.29, 15.296], [0.138, 5.9, 6.486], [1.889, 1.726, 8.558], [3.66, 7.745, 12.27], [4.656, 7.613, 8.668], [2.926, 5.68, 8.912], [8.278, 6.096, 15.079], [7.857, 4.013, 10.147], [2.177, 0.62, 5.882], [10.296, 10.442, 9.164], [5.859, 3.443, 11.894], [2.843, 1.737, 9.884], [7.467, 9.691, 12.084], [8.821, 9.131, 5.805], [3.919, 3.954, 6.234], [5.776, 3.847, 8.282], [0.394, 7.495, 6.137], [2.238, 0.575, 7.49], [6.264, 9.827, 5.622], [5.847, 9.58, 11.752], [7.304, 8.705, 6.25], [1.423, 4.414, 11.954], [1.314, 5.905, 9.247], [0.699, 7.298, 15.13], [7.371, 1.563, 10.919], [5.778, 5.651, 9.868], [1.225, 7.419, 9.818], [1.732, 6.332, 14.338], [7.601, 5.665, 6.332], [6.919, 4.729, 9.086], [8.335, 0.33, 11.281], [2.984, 7.132, 13.591], [7.612, 5.646, 7.955], [3.813, 6.644, 11.113], [9.173, 5.46, 5.886], [8.859, 10.269, 9.872], [2.057, 3.175, 7.873], [10.387, 9.056, 6.293], [0.912, 9.932, 10.2], [5.102, 0.3, 6.278], [7.33, 3.101, 11.427], [5.566, 8.991, 8.628], [8.54, 3.298, 12.514], [1.218, 8.574, 10.967], [5.932, 3.138, 16.664], [7.103, 7.134, 5.795], [9.982, 2.163, 14.454], [1.957, 2.213, 5.46], [9.836, 2.351, 12.884], [1.336, 4.87, 5.976], [5.786, 9.416, 10.151], [0.671, 2.99, 12.228], [0.936, 5.535, 13.068], [0.864, 4.94, 10.496], [5.171, 1.701, 16.899], [4.069, 2.359, 13.862], [3.21, 5.471, 17.291], [7.364, 1.241, 18.702], [5.128, 7.127, 20.94], [1.298, 7.236, 23.046], [7.204, 3.574, 17.578], [10.012, 0.877, 19.276], [8.297, 5.87, 24.522], [10.048, 4.571, 24.15], [4.8, 1.987, 23.049], [4.8, 5.867, 24.518], [6.681, 8.2, 20.083], [9.921, 8.744, 18.958], [3.138, 0.598, 20.394], [6.457, 7.144, 17.058], [6.546, 9.82, 24.148], [6.55, 4.574, 24.149], [7.978, 9.764, 20.506], [6.519, 0.771, 20.45], [6.546, 8.347, 22.756], [9.679, 6.109, 18.449], [1.297, 1.985, 23.05], [0.936, 6.899, 20.859], [1.296, 8.676, 24.571], [8.296, 0.618, 24.525], [10.447, 7.523, 17.33], [10.164, 9.854, 20.581], [10.046, 9.821, 24.149], [3.049, 3.097, 22.764], [10.048, 3.097, 22.762], [8.295, 8.677, 24.568], [4.801, 3.427, 24.575], [2.553, 1.101, 18.562], [1.662, 1.948, 20.849], [7.798, 4.573, 20.18], [6.559, 6.514, 18.878], [4.794, 0.618, 24.521], [10.048, 8.347, 22.759], [3.048, 8.348, 22.759], [4.542, 6.996, 16.93], [8.297, 7.235, 23.043], [1.013, 2.506, 18.983], [1.799, 6.853, 17.759], [4.797, 7.236, 23.044], [3.049, 4.571, 24.151], [1.652, 9.696, 20.587], [1.298, 5.866, 24.519], [9.836, 2.7, 17.576], [8.484, 2.948, 19.239], [2.985, 4.171, 11.993], [4.078, 5.13, 19.163], [8.775, 2.821, 15.908], [8.601, 7.233, 16.234], [8.298, 3.428, 24.575], [8.123, 0.809, 16.145], [10.045, 5.818, 22.563], [8.279, 7.165, 20.941], [8.298, 1.984, 23.05], [10.075, 9.46, 16.608], [1.297, 3.425, 24.578], [3.04, 0.569, 22.564], [8.107, 2.009, 20.993], [3.048, 5.82, 22.564], [10.043, 0.569, 22.565], [9.751, 5.793, 20.354], [4.797, 8.675, 24.572], [6.545, 0.569, 22.564], [8.652, 10.284, 17.838], [5.172, 9.771, 20.139], [1.295, 0.617, 24.523], [6.549, 5.819, 22.561], [6.55, 3.098, 22.761], [3.046, 9.822, 24.149], [5.686, 5.022, 20.405], [10.289, 3.811, 19.946], [5.157, 8.33, 12.545], [4.837, 4.638, 14.025], [5.108, 0.391, 12.246], [4.706, 4.169, 16.458], [6.709, 2.926, 15.19], [2.752, 7.629, 19.835], [2.913, 2.001, 16.384], [4.805, 1.874, 20.862], [9.243, 6.481, 11.692], [6.035, 0.717, 15.003], [9.542, 0.873, 12.221], [2.123, 3.681, 17.768], [9.729, 9.031, 14.375], [6.681, 5.958, 15.38], [8.563, 6.883, 13.687], [3.876, 2.127, 11.81]]}, "structure_after_r2SCAN": {"cell_angstrom": [10.5, 10.5, 30.0], "elements": "O O O O O O O O O O Si O O Si O Si O Si Si Si O O Si O Si Si O O O O O O O O O Si Si Si Si O O O O Si Si Si Si O O O O O O Si O Si Si Si O Si Si O O O Si O O O O O O O Hf O O Hf O O O Hf Hf O Hf O Hf Hf Hf Hf O Hf O O Hf O O O Hf Hf Hf O O O O O O O O O O O O Hf Hf O Hf Hf O O O Hf O O Hf O O O O O Hf O O O O O O Hf O O Hf O O O O Hf Ce O O Pb O O O Pb Pb O Pb Pb O O Pb O O Ce", "tags": "000000101001100110010111001110000001011111110011010100101011101010111111111211222211112211212122112222211112221211221211111121212122122122112222111111111111111111", "positions_angstrom": [[5.554, 1.892, 6.398], [6.562, 4.452, 5.89], [10.26, 9.547, 7.835], [0.335, 1.472, 8.954], [4.855, 10.169, 7.762], [3.696, 0.195, 5.422], [8.877, 4.604, 15.245], [0.95, 10.071, 5.509], [0.045, 8.199, 12.052], [6.982, 8.707, 7.863], [5.445, 3.518, 6.692], [6.903, 8.806, 17.891], [2.628, 8.854, 11.68], [2.313, 3.588, 6.326], [0.058, 5.784, 8.101], [4.3, 6.334, 9.601], [2.36, 5.23, 15.231], [0.138, 5.9, 6.486], [1.889, 1.726, 8.558], [3.625, 7.723, 12.275], [4.656, 7.613, 8.668], [2.92, 5.679, 8.907], [8.131, 5.998, 15.005], [7.83, 3.99, 10.153], [2.177, 0.62, 5.882], [10.296, 10.442, 9.164], [5.8, 3.402, 11.869], [2.83, 1.705, 9.874], [7.451, 9.647, 12.04], [8.821, 9.131, 5.805], [3.919, 3.954, 6.234], [5.776, 3.847, 8.282], [0.394, 7.495, 6.137], [2.238, 0.575, 7.49], [6.264, 9.827, 5.622], [5.82, 9.569, 11.762], [7.304, 8.705, 6.25], [1.364, 4.382, 11.926], [1.307, 5.888, 9.25], [0.589, 7.263, 15.076], [7.328, 1.534, 10.877], [5.775, 5.654, 9.861], [1.208, 7.389, 9.846], [1.634, 6.313, 14.287], [7.601, 5.665, 6.332], [6.919, 4.729, 9.086], [8.3, 0.306, 11.246], [2.923, 7.108, 13.586], [7.612, 5.646, 7.955], [3.799, 6.634, 11.11], [9.173, 5.46, 5.886], [8.844, 10.261, 9.838], [2.057, 3.175, 7.873], [10.387, 9.056, 6.293], [0.901, 9.911, 10.194], [5.102, 0.3, 6.278], [7.273, 3.062, 11.414], [5.566, 8.991, 8.628], [8.458, 3.245, 12.525], [1.183, 8.558, 10.98], [5.754, 3.037, 16.617], [7.103, 7.134, 5.795], [9.876, 2.078, 14.45], [1.957, 2.213, 5.46], [9.765, 2.314, 12.881], [1.336, 4.87, 5.976], [5.739, 9.432, 10.154], [0.59, 2.983, 12.243], [0.868, 5.54, 12.994], [0.834, 4.886, 10.453], [4.967, 1.622, 16.883], [3.874, 2.316, 13.862], [3.028, 5.384, 17.24], [7.163, 1.136, 18.638], [4.918, 7.026, 20.874], [1.056, 7.145, 22.985], [7.022, 3.466, 17.54], [9.798, 0.774, 19.274], [8.055, 5.78, 24.461], [9.806, 4.48, 24.09], [4.558, 1.896, 22.988], [4.558, 5.777, 24.457], [6.459, 8.113, 19.998], [9.696, 8.647, 18.915], [2.908, 0.508, 20.335], [6.281, 7.048, 16.989], [6.304, 9.729, 24.087], [6.308, 4.484, 24.088], [7.756, 9.67, 20.424], [6.292, 0.674, 20.386], [6.304, 8.256, 22.695], [9.484, 6.032, 18.395], [1.055, 1.894, 22.989], [0.686, 6.838, 20.803], [1.054, 8.585, 24.51], [8.053, 0.527, 24.464], [10.277, 7.437, 17.293], [9.957, 9.714, 20.572], [9.803, 9.731, 24.088], [2.806, 3.006, 22.704], [9.806, 3.006, 22.702], [8.052, 8.586, 24.507], [4.559, 3.336, 24.514], [2.328, 0.994, 18.496], [1.456, 1.873, 20.777], [7.604, 4.48, 20.112], [6.34, 6.409, 18.809], [4.552, 0.527, 24.46], [9.806, 8.256, 22.698], [2.805, 8.257, 22.698], [4.37, 6.919, 16.852], [8.055, 7.144, 22.983], [0.811, 2.405, 18.915], [1.626, 6.764, 17.711], [4.554, 7.145, 22.983], [2.807, 4.48, 24.09], [1.438, 9.594, 20.533], [1.056, 5.776, 24.458], [9.643, 2.558, 17.525], [8.292, 2.835, 19.196], [2.924, 4.135, 11.965], [3.841, 5.088, 19.117], [8.599, 2.708, 15.858], [8.461, 7.147, 16.149], [8.056, 3.337, 24.514], [7.95, 0.678, 16.091], [9.803, 5.728, 22.502], [8.033, 7.062, 20.878], [8.056, 1.894, 22.99], [9.918, 9.385, 16.585], [1.055, 3.334, 24.518], [2.798, 0.478, 22.503], [7.847, 1.938, 20.932], [2.806, 5.729, 22.504], [9.801, 0.478, 22.505], [9.518, 5.691, 20.3], [4.555, 8.585, 24.511], [6.303, 0.479, 22.504], [8.488, 10.182, 17.842], [4.953, 9.67, 20.055], [1.052, 0.526, 24.462], [6.307, 5.728, 22.5], [6.308, 3.007, 22.701], [2.804, 9.732, 24.088], [5.494, 4.941, 20.366], [10.093, 3.728, 19.869], [5.123, 8.314, 12.545], [4.673, 4.593, 14.019], [5.127, 0.38, 12.317], [4.56, 4.104, 16.426], [6.537, 2.78, 15.159], [2.561, 7.496, 19.818], [2.718, 1.888, 16.313], [4.576, 1.779, 20.797], [9.202, 6.488, 11.629], [5.889, 0.521, 15.087], [9.507, 0.852, 12.179], [1.944, 3.582, 17.677], [9.564, 8.968, 14.386], [6.53, 5.877, 15.295], [8.449, 6.761, 13.612], [3.843, 2.094, 11.814]]}, "run_times": ["melt and quench of 2 cells with the learned potential PET-MAD, 64 runs (162 atoms): 2,190 to 7,304 s each on 4 vCPUs (AMD EPYC, Intel Xeon).", "r²SCAN relaxation, 128 runs (162 atoms): 320 to 14,587 s each on 16 vCPUs (AMD EPYC, Intel Xeon).", "HSE06 single point, 3 runs (162 atoms): 591 to 923 s each on 16 vCPUs (AMD EPYC)."]}